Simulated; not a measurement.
{"formula": "CaIrSi", "space_group": "Pnma", "property": "relaxed structure and formation energy", "method": {"name": "r²SCAN", "program": "our DFT code", "known_error": "On alloys and other crystals with few anions or none in our tests, it missed measured formation enthalpies by 0.05 eV per atom and volumes by 1.5% on average. Its competing phases and elements may have used any of our builds. Put on one zero, their energies agreed within 0.13 meV per atom in nine of ten, but about one magnetic run in fifty ended in another state."}, "notes": ["A learned potential took the relaxation's first steps, and DFT finished it. No distortion of lower symmetry was looked for, except any that an order of spins or orbitals brings, so the crystal may be unstable against one.", "The values with spin–orbit coupling rest on a further run, with no atom moved. All the others leave it out. In our tests on six compounds, our DFT code and VASP differed by 0.01 eV per atom on average in the coupling's effect on the formation energy.", "The hull is built from a list of measured and predicted phases of these elements, in the same method. Most of those were relaxed by a learned potential and then loosely by DFT, which in a few left the potential's cell as it was.", "In our tests the cohesive energies of 22 transition metals missed by 0.4 eV per atom on average, and a compound carries its elements' errors in proportion.", "The states at the Fermi level are averaged over about 0.1 eV.", "The formation energy is relative to fcc Ca, fcc Ir and diamond Si."], "values": {"formation_energy_eV_per_atom": -0.849, "energy_above_hull_meV_per_atom": 61, "cohesive_energy_eV_per_atom": 5.47, "band_gap_eV": 0.0, "states_at_fermi_level_per_eV_per_atom": 0.42, "unenhanced_sommerfeld_coefficient_mJ_per_K2_per_mol_of_atoms": 0.99, "density_g_per_cm3": 8.1, "volume_Å3_per_atom": 17.79, "magnetic_order": "none", "formation_energy_with_spin_orbit_eV_per_atom": -0.837, "band_gap_with_spin_orbit_eV": 0.0, "states_at_fermi_level_with_spin_orbit_per_eV_per_atom": 0.41, "dimensions_of_bonding": 3, "is_polar": false, "nearest_neighbours_Å": {"Ir–Si": 2.43, "Ca–Si": 2.95}, "neighbours": {"Ca": "6 Si at 2.95 to 3.33 Å, 6 Ir (4 at 2.96 to 3.03 and 2 at 3.40 Å) and 2 Ca at 3.22 Å", "Ir": "4 Si (1 at 2.43, 1 at 2.50 and 2 at 2.51 Å), 6 Ca (4 at 2.96 to 3.03 and 2 at 3.40 Å) and 2 Ir at 3.18 Å", "Si": "4 Ir (1 at 2.43, 1 at 2.50 and 2 at 2.51 Å) and 6 Ca at 2.95 to 3.33 Å"}, "shortest_distances_of_other_pairs_Å": {"Si–Si": 3.78}, "lowest_mixture_of_other_formulas": [{"formula": "Ca3Ir4Si4", "space_group": "I-43m", "share_of_atoms": 0.611, "formation_energy_eV_per_atom": -0.969, "structure_is_from": "the Materials Project"}, {"formula": "Ca3Ir2Si2", "space_group": "Pbcm", "share_of_atoms": 0.389, "formation_energy_eV_per_atom": -0.819, "structure_is_from": "Alexandria"}], "energy_above_that_mixture_meV_per_atom": 61}, "structure": {"cell": {"a": 7.171, "b": 4.271, "c": 6.969}, "sites": [["Ca", "4c", 0.0035, 0.25, 0.1732], ["Ir", "4c", 0.3516, 0.25, 0.9276], ["Si", "4c", 0.1882, 0.25, 0.6113]], "relaxed_in": "r²SCAN", "before_relaxation": {"source": "a calculated one from the Alexandria database", "space_group": "Pnma", "cell": {"a": 7.187, "b": 4.294, "c": 7.041}, "sites": [["Ca", "4c", 0.0025, 0.25, 0.1743], ["Ir", "4c", 0.3499, 0.25, 0.9274], ["Si", "4c", 0.189, 0.25, 0.6109]]}}, "notes_on_the_results": {"notes": ["Another structure of this formula, one built by analogy with a form of CaCoSi, in space group P4/nmm, lies 27 meV per atom below the crystal. That structure has a formation energy of −0.876 eV per atom and 19.7 Å³ per atom, and is listed with 6 atoms in its primitive cell. On its own mesh of k-points, that structure's gap is zero in r²SCAN.", "No lower state came from starting with parallel or opposed spins."]}, "run_times": {"relaxation_and_ground_state": ["The learned potential PET-MAD, first guess at the structure, which DFT may not use (12 atoms): 14 s on 4 vCPUs (AMD EPYC).", "Our DFT code, r²SCAN single point, 10 runs (12 atoms): from 18 s (144 k-points, light settings) to 58 s (160 k-points, spin-polarised, light settings) on 4 vCPUs (Intel Xeon), summing to 5.5 min.", "Our DFT code, r²SCAN single point, 3 runs (spin-polarised, light settings): from 21 s (12 atoms, 160 k-points) to 33 s (24 atoms, 96 k-points) on 16 vCPUs (Intel Xeon), summing to 81 s.", "Our DFT code, r²SCAN relaxation, 2 runs (12 atoms): 13 s (180 k-points, 5 steps) and 28 s (400 k-points, 4 steps) on 16 vCPUs (Intel Xeon).", "Our DFT code, r²SCAN single point with band energies (12 atoms, 224 k-points, bands at 206 k-points): 16 s on 16 vCPUs (Intel Xeon).", "Our DFT code, r²SCAN single point with density of states (12 atoms, 108 k-points, 864-point k-mesh for the density of states): 15 s on 16 vCPUs (Intel Xeon).", "Our DFT code, r²SCAN+SOC single point with density of states (12 atoms, 108 k-points, 864-point k-mesh for the density of states): 52 s on 16 vCPUs (Intel Xeon).", "Together these used 77 vCPU-minutes."]}}